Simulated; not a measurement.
{"formula": "Y3Cu4Al2", "space_group": "C2/m", "property": "optical response and colour of a metal", "method": {"name": "r²SCAN", "program": "dft", "known_error": "In our tests on 21 metals, its reflectance near 633 nm missed the measured one by 4 percentage points in the median, but by 19 to 28 in copper, TiN and AuAl₂, and in an earlier test by 38 in VN."}, "notes": ["The spectrum is that of independent particles, without local fields or spin–orbit coupling. The free electrons' damping isn't calculated, but taken as 0.1 eV. The transitions between bands are smeared by 0.1 eV, and their lifetimes, which would smooth peaks and dips, are left out.", "A reflectance is a flat surface's at normal incidence, and the colour is that of its mirror reflection in daylight. They and ε are means over polarisations. The film is free-standing and has that mean ε, and the sunlight is AM1.5G. The sphere is far smaller than the wavelength, and a value for a range is a mean over photon energy.", "r²SCAN puts the filled d bands of Cu too high, so any transitions from them begin too low, in a true metal by some tenths of an eV.", "The lowest plasmon is taken as the first energy at which ε₁ rises through zero with an ε₂ under 2, or under 5 if that zero is sharp. The strongest peak of energy loss can lie far higher. Over 8 eV ε₁ often grazes zero, so the plasmon can be many eV wide, and another zero could have counted. Its energy hasn't been tested against measurement."], "structure": {"cell": {"a": 10.638, "b": 4.277, "c": 8.201, "beta": 113.36}, "sites": [["Y", "2a", 0, 0, 0], ["Y", "4i", 0.3637, 0, 0.303], ["Cu", "4i", 0.0848, 0, 0.4189], ["Cu", "4i", 0.2722, 0, 0.9311], ["Al", "4i", 0.3347, 0, 0.6637]], "relaxed_in": "r²SCAN", "starting_structure": "a calculated one from the Alexandria database"}, "values": {"unscreened_plasma_energy_of_free_electrons_eV": 3.79, "least_unscreened_plasma_energy_over_polarisations_eV": 2.96, "polarisation_of_plasmon_and_onset": "in the direction in which the crystal conducts best", "lowest_plasmon_eV": 13.32, "interband_onset_eV": null, "reflectance_percent": {"450 nm": 43, "550 nm": 58, "633 nm": 64, "650 nm": 66}, "permittivity_at_633_nm": {"ε1": -9.4, "ε2": 12}, "interband_ε2": {"0.5 eV": 66, "0.75 eV": 57, "1 eV": 44, "1.25 eV": 33, "1.5 eV": 23, "2 eV": 11, "3 eV": 7.5, "5 eV": 8.0}, "plasmonic_quality_−ε1/ε2_at_633_nm": 0.8, "colour_CIELAB": {"L*": 80, "a*": 1, "b*": 14, "C*": 14}, "sunlight_absorbed_by_an_opaque_piece_percent": 36, "daylight_through_a_10_nm_film_percent": 39, "width_of_hyperbolic_range_eV": 0.0, "absorption_of_a_small_sphere_in_water_um2_per_um3": {"400 to 700 nm": 27, "700 to 1350 nm": 4.7}, "mean_interband_ε2_from_800_to_2500_nm": 43}, "ground_state": {"method": "r²SCAN", "program": "dft", "energy_above_hull_meV_per_atom": 38, "magnetic_order": "none"}, "notes_on_the_results": {"notes": ["The free electrons' plasma energy is 3.79 eV (4.6 along b, 3.6 nearly perpendicular to the bc plane and 3.0 at 5° from c). The plasmon is given for light polarised in the direction in which the crystal conducts best. That polarisation's ε₁ first rises through zero at 3.06 eV, but with an ε₂ of 7.4 that is too damped to count as a plasmon. The lowest zero that is sharp, or has little loss, is the plasmon at 13.32 eV.", "For light polarised in the direction in which the crystal conducts best, the ε₂ of the transitions between bands is already over 1 at 0.3 eV, the lowest energy that is looked at, so no onset is given. A clear window, in which it stays under 1 just above the plasmon, is looked for only where the plasmon lies under 5 eV.", "At 633 nm, by axis, ε is −13 + 14i nearly perpendicular to the ab plane, −8.8 + 11i at 6° from a and −5.9 + 10i along b. Depending on the polarisation, the reflectance runs from 58 to 71%, a contrast of 14 points by the unrounded values.", "The absorption of a small sphere of it in water has no strong, clear peak between 0.5 and 5 eV, but rises to 61 μm² per μm³ by 5 eV. The sphere's plasmon needs ε₁ near −3.5 and a small ε₂.", "From 2.91 eV to 4.92 eV, ε₁ is negative for one polarisation and positive for another, and that is the widest of several such stretches. But to count as hyperbolic it has to be larger in size than ε₂ in both, and no such range is 0.05 eV wide. Within that stretch it comes nearest at 4.08 eV, where ε is −1.8 + 7.2i at 50° from c and 1.8 + 7.2i along b."]}, "run_times": {"this_property": ["r²SCAN single point with independent-particle optics (9 atoms, 400 k-points, 200-point k-mesh for the optics, 124 bands, k·p interpolation between the k-points): 40 s on 16 vCPUs (AMD EPYC)."]}}